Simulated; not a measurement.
{"formula": "RbYAuTe3", "space_group": "Cmcm", "property": "orbital make-up of the electronic states", "method": {"name": "r²SCAN+rVV10, with Löwdin's projections of the states", "program": "our DFT code", "known_error": "In our tests on 61 crystals, our DFT code and VASP agreed within 0.05 eV on a centre and 1 point on a share nine times in ten, but another choice of orbitals often changes a share by 10 to 60% of itself, and typically moves a centre by 0.1 eV, or by 0.3 for an early metal's d and 0.7 for a metal's p."}, "notes": ["Our DFT code projects the states on free atoms' orbitals, made orthogonal by Löwdin's method, and our own script averages over energy, so counts and shares are approximate.", "A shell's centre is the mean energy of the middle 80% of its filled states, over all its element's atoms, and its marks are the means around their 10% and 90% points. Its count includes its share of the bonds, so a formally empty shell has one too.", "Energies are from the Fermi level, and states are counted down to −12 eV, or −17 for Rb 4p, Y 4d, Te 5s and Te 5p. A shell may have gaps between its marks, so its centre is a mean and needn't be a level. Weight in a distant band can pull a mark far out, and the centre too.", "Densities of states are of both spins, and are converged to about 5%, except beside narrow peaks and in dips. Those at the Fermi level are averaged over about 0.1 eV, so beside a steep edge they take in its tail.", "The empty d shell of Rb isn't projected on, though those of Ca, Sr and Ba are. So the other atoms' figures take in part of that weight, and can read up to about a fifth higher than they would beside one of those three.", "The rest of the states lies in shells that aren't named, such as most elements' outer s, or in no orbital, as between the atoms. Most metals' empty p shells aren't projected on, so their neighbours' counts and shares take in part of that weight.", "The d shell of Y is wide enough to take in part of the neighbours' states, so its weight in the filled states and at the Fermi level can be too high.", "These states are calculated without spin–orbit coupling, which would split Au 5d, Rb 4p and Te 5p."], "structure": {"cell": {"a": 4.22, "b": 16.65, "c": 11.272}, "sites": [["Rb", "4c", 0, 0.2454, 0.25], ["Y", "4a", 0, 0, 0], ["Au", "4c", 0, 0.5346, 0.25], ["Te", "4c", 0, 0.9263, 0.25], ["Te", "8f", 0, 0.3705, 0.5514]], "relaxed_in": "r²SCAN+rVV10", "starting_structure": "a calculated one from the Open Quantum Materials Database"}, "values": {"filled_shells": {"Rb 4p": {"electrons_per_atom": 6.0, "centre_eV": -11.06, "lower_mark_eV": -11.4, "upper_mark_eV": -10.5}, "Y 4d": {"electrons_per_atom": 2.0, "centre_eV": null, "lower_mark_eV": null, "upper_mark_eV": -0.7}, "Au 5d": {"electrons_per_atom": 9.7, "centre_eV": -3.97, "lower_mark_eV": -4.6, "upper_mark_eV": -1.7}, "Te 5s": {"electrons_per_atom": 1.8, "centre_eV": -10.58, "lower_mark_eV": -11.4, "upper_mark_eV": -8.0}, "Te 5p": {"electrons_per_atom": 4.6, "centre_eV": -1.92, "lower_mark_eV": -4.4, "upper_mark_eV": -0.4}}, "states_at_the_fermi_level_per_eV_per_atom": 0.47, "mean_states_per_eV_per_atom_in_ranges_from_the_fermi_level": {"−1.5 to 0 eV": 0.91, "−0.3 to 0 eV": 0.76, "0 to 0.3 eV": 0.27, "0 to 1.5 eV": 0.11}, "shares_at_the_fermi_level_percent": {"Te 5p": 78, "Au 5d": 13, "Y 4d": 5, "the rest": 4}, "states_at_the_fermi_level_per_eV_per_atom_of_its_element": {"Y 4d": 0.15, "Au 5d": 0.36, "Te 5s": 0.004, "Te 5p": 0.73}}, "ground_state": {"method": "r²SCAN+rVV10", "program": "our DFT code", "energy_above_hull_meV_per_atom": 65, "magnetic_order": "none"}, "notes_on_the_results": {"notes": ["Part of Y 4d lies far down, among the s bands, which pull its lower mark down to −8.8 eV, and can pull its centre too, which comes out at −2.47 eV, so neither is given as a value.", "Within 1.5 eV of the Fermi level the density of states, per eV and atom and averaged over about 0.1 eV, is highest (1.16) at −1.35 eV. It stays above half of that from −2.38 to −0.03 eV, which reaches beyond those 1.5 eV. Within 1.5 eV of the Fermi level it is lowest (0.000) at +1.45 eV."]}, "run_times": {"this_property": ["Our DFT code, r²SCAN+rVV10 single point with density of states (12 atoms, 324 k-points, 1,536-point k-mesh for the density of states): 2.1 min on 16 vCPUs (Intel Xeon)."]}}